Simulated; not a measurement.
{"film": "amorphous In–Ga–Zn oxide (In:Ga:Zn = 3:1:2)", "defect": "an oxygen vacancy", "series": "Oxygen vacancies in amorphous In–Ga–Zn oxide (In:Ga:Zn = 3:1:2), from site to site", "method": "Plane-wave PAW DFT in our DFT code, at the one k-point (¼, ¼, ¼) and at the film's own fixed lattice. r²SCAN found the structures, with the middle of a smooth cutoff at 330 eV in the searches and then at 540 eV. HSE06, DD-PBE0 and HISS are single points at those structures, at 510 eV. DD-PBE0 has 1/ε∞ = 0.26 of exact exchange, by the film's calculated ε∞, and HISS is a double range-separated hybrid. An even number of electrons was relaxed without spin, and then tested for a lower magnetic state in r²SCAN, but in the hybrids only at saddles with a narrow gap. \"HSE06, relaxed\" is no single point, but has each structure converged again in HSE06. At each charge DFT relaxed starting structures about the site, and for a full shell that stayed there a learned potential proposed more. The lowest form at the site was taken, which needn't be the lowest in the cell. Where hops were searched, it then settled, step by step, into any lower minimum that it reaches with its electrons kept, either over less than 0.2 eV or, if that minimum is no hop away, by a way no higher than its lowest hop. Values are for the settled form unless they say otherwise. A vacancy lies at that O site of the perfect film which is left over when all O are matched to those by the least movement, so it can move while trapped electrons stay on some of the same metals. An ionised one often settles at another site, and its main level then includes that move. Annealing, which wasn't done, would let an ionised one find lower sites and the glass close up further about it, and so raise its levels. A formation energy has the Fermi level at the conduction edge, counts O from ½O₂ and H from ½H₂ at rest, and has Kumagai and Oba's correction for a charge's images. A level (q/q′) is the Fermi level at which those charges tie. Levels are counted from the same method's conduction edge in the perfect cell, with its atoms at rest, so a negative one is in the gap and a positive one in the band. That edge is at Γ, from a 2×2×2 mesh. Electrons that spread over more than a quarter of the atoms are the band's, and give no value. Atoms' shares and charges, lengths and harmonic wavenumbers are r²SCAN's. A free energy adds the ideal gas and three modes for each atom that comes or goes, and no other change in the film's vibrations or edges. To see whether the glass itself had relaxed, each full shell's form was undone, with any missing O put back in the best of up to 25 holes. A form one hop away wasn't, and may include such a gain. It's the end of one of the lowest few hops, and others may end lower. In, Ga and Zn count as bonded to O within 2.65, 2.35 and 2.5 Å, and to H within 2.45, 2.2 and 2.25. A bond to O is broken or made if it passes that by 0.15 Å on both sides. Coordinates are in Å from the O, the vacant site, the H or the middle of two H.", "film's_making": "The film is modelled by 7 cubic, periodic and stoichiometric cells of 168 atoms, with no surface and no hydrogen of their own. A learned potential cooled each from a melt, at 10 K/ps from 1,900 to 700 K, at no pressure. 1 more of this film's cells was dropped for beginning to crystallise. r²SCAN relaxed the cells to zero pressure, though a cube keeps a shear stress of about 1 GPa, and aged them: it put a vacancy (neutral, and +2) or a proton at each O, or a hydride beside each metal atom, relaxed, undid that and relaxed again, and kept any form that was over 0.04 eV lower with no O–O or metal–metal bond. A wider search can still find lower ones. A sputtered or ALD film isn't made so, and its structure may differ.", "known_errors": "At 34 sites r²SCAN's search was repeated with twice the effort and another seed. Of their 60 forms, 49 kept their energy within 0.05 eV. Seven came out lower, by up to 0.4 eV (about 30% of r²SCAN's gap), and four higher, by up to 0.75. Forms in five compositions were relaxed again in cells eight times as large, in r²SCAN at the lower cutoff and with no new search. Some bare vacancies then gave their electrons to the band, and fell by 0.4 to 1.5 eV (30% of r²SCAN's gap or more), so the small cell can hold forms that a film wouldn't. They were all three neutral ones whose filled level lay within 0.3 eV of the conduction edge, three of 13 from there to 0.7, and seven of nine at +1 within 0.6, but none of 13 deeper forms. With electrons kept at the defect, 39 levels moved by 0.05 eV (root mean square; 4% of that gap), and 81 formation energies by 0.06, but 20 others, in which more than five atoms move over 0.5 Å, by 0.18 (15%). At the same structures, 16 r²SCAN levels differed in VASP by 0.04 eV, and 40 formation energies by 0.07 (root mean squares; 3 and 5% of the gap). From each method's conduction edge, 29 levels lay on average 0.57 eV higher in r²SCAN than in the RPA with G₀W₀'s edge, and 0.40 higher in HSE06 (19 and 14% of G₀W₀'s gap). DD-PBE0's and HISS's differed from the RPA's by 2 and 5% of it (root mean squares), though their gaps are 17% wider. Where the ionised vacancy barely stays at its site, how far it settles depends on the search. ", "lab_check": "We found no measured thermodynamic level or formation energy of this defect in an amorphous film, so those and their trends with composition are unchecked. In crystalline ZnO, each method makes the vacancy deep, with no stable +1 charge, as is observed. Its filled level's depth there was 32% (1.0 eV) less than its absorption peak's energy in HSE06, which misses our bar of 0.8 eV, and 9 to 11% less in DD-PBE0 and HISS. With no bar set, 53 neutral vacancies' filled levels in amorphous InGaZnO₄ were compared with the mean optical depths of states in two sorts of transistor, which were put down to vacancies only by comparison with DFT. On average HSE06's were 17 and 31% too shallow, DD-PBE0's 36 and 13% too deep, and HISS's within 15%. HSE06's gap of amorphous InGaZnO₄ is 21% under measured ones, and DD-PBE0's and HISS's are 8 to 9% over.", "cell": {"atoms": "In36 Ga12 Zn24 O96", "side_Å": 12.93, "film's_density_g/cm³": 6.19}, "site": "cell 4, site 103 (In3Zn), an O that was chosen at random, apart from its cell's others", "that_O_in_the_perfect_film": {"its_metals_(and_how_many_O_each_has)": "Zn at 2.02 Å (4 O), In at 2.14 Å (6 O), In at 2.22 Å (6 O), In at 2.26 Å (6 O)", "Bader_charge_e": -1.3, "electron's_potential_energy_over_the_mean_at_O_eV": 0.55, "atoms_within_3.5_Å_xyz": "O 0.00 0.00 0.00; Zn 0.04 -1.97 -0.45; In -0.95 1.46 -1.24; In -1.67 -0.07 1.46; In 2.10 -0.21 0.80; O -1.66 -2.04 0.70; O 1.94 -1.92 -0.45; O -2.63 1.33 0.14; O 0.16 2.96 -0.22; O -0.57 0.92 2.86; O 2.78 1.00 -1.08; O 2.03 1.73 1.70; O -2.09 -0.18 -2.42; O 1.45 -1.23 2.60; O 0.21 1.77 -2.94"}, "cell's_gap_eV": {"r²SCAN": 1.07, "HSE06": 2.15, "DD-PBE0": 2.94, "HISS": 3.04, "HSE06, relaxed": 2.22}, "calculated_static_permittivity_in_the_correction": 13.9, "charges": [{"charge": "+2", "starting_structures": "28, of which 1 went to another place or bonding", "film's_change": {"furthest_move": "Zn by 0.83 Å", "move_over_0.5_Å": "1 Zn", "bonds_broken": "1 Zn–O", "bonds_made": "1 Ga–O and 1 Zn–O"}, "atoms_within_3.5_Å_xyz": "In -1.15 1.61 -1.37; In -1.91 -0.13 1.58; O -1.46 -1.95 0.65; In 2.39 -0.34 0.85; O 1.81 -1.71 -0.61; Zn 0.26 -2.74 -0.21; O 0.12 2.80 -0.16; O -0.50 0.84 2.64; O -2.58 1.19 0.11; O 2.07 1.62 1.66; O 2.78 0.96 -1.07; O -2.04 -0.21 -2.42; O 1.45 -1.26 2.55; O 0.20 1.79 -2.92", "formation_energy_eV": {"r²SCAN": 2.34, "HSE06": 2.43, "DD-PBE0": 3.14, "HISS": 3.54, "HSE06, relaxed": 2.51}, "of_which_the_images'_correction_in_r²SCAN_eV": 0.37, "to_add_for_a_free_energy_eV": {"for its O, against 0.2 bar of O₂": {"100 °C": -0.39, "250 °C": -0.54}}}, {"charge": "+1", "starting_structures": "1, of which 1 gave electrons to the conduction band", "no_form": "r²SCAN found none here, and the hybrids weren't tried."}, {"charge": "0", "starting_structures": "59, of which 52 gave electrons to the conduction band and 7 went to another place or bonding", "no_form": "r²SCAN found none here, and the hybrids weren't tried."}], "level_(+2/0)_from_the_conduction_edge_eV": "None was found: in r²SCAN no starting structure held further electrons at the defect while that stayed at its site, so there it's a shallow donor.", "note_on_the_runs": "A run of rough relaxations has up to four, with the time of all and the steps of the longest.", "run_times": ["rough r²SCAN relaxations of a search, in our DFT code, 17 runs (167 to 168 atoms): 65 to 472 s each on 8 vCPUs (AMD EPYC, Intel Xeon).", "relaxations with a learned potential, and not DFT (167 atoms): 5 s on one shared H100.", "rough r²SCAN relaxations of a search, in our DFT code, 10 runs (167 atoms): 623 to 1,819 s each on 4 vCPUs (AMD EPYC, Intel Xeon).", "r²SCAN relaxation and single point, in our DFT code, 2 runs (167 to 168 atoms): 234 to 282 s each on 8 vCPUs (AMD EPYC).", "single points in HSE06, DD-PBE0, HISS, with the search for lower states, in our DFT code, 2 runs (167 to 168 atoms): 52 to 54 s each on one H200.", "HSE06 relaxation and single point, in our DFT code, 2 runs (167 to 168 atoms): 21 to 25 s each on one H200.", "the molecule O₂ in each method, in our DFT code (2 atoms): 46 s on one H200.", "r²SCAN force constants by finite differences, in our DFT code (168 atoms): 279 s on 8 vCPUs (AMD EPYC).", "single points in r²SCAN, HSE06, DD-PBE0, HISS, with the search for lower states, in our DFT code (168 atoms): 129 s on one H200.", "single points in HSE06, with the search for lower states, in our DFT code (168 atoms): 40 s on one H200."]}